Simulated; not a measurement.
{"formula": "Zr4C2PS", "space_group": "P-6m2", "property": "plasma frequency and Fermi velocity", "method": {"name": "r²SCAN", "program": "The DFT code and BoltzTraP2 26.3.1", "known_error": "In our tests on 28 metals, its plasma frequencies missed the measured ones by 13% in the median and were mostly too high, most of all in the magnets Fe and FeSn, at 1.7 and 2.6 times the measured."}, "notes": ["BoltzTraP2 interpolated the bands from 160 irreducible k-points. The sums over the Fermi surface are at 300 K, without spin–orbit coupling. The plasma frequency is Drude's, unscreened. All electrons are taken to have one mean free path λ, which isn't calculated. Correlations that make electrons heavier are left out."], "values": {"plasma_frequency_eV": 3.7, "rms_fermi_velocity_1e5_m_per_s": 4.69, "resistivity_times_mean_free_path_1e-16_ohm_m2": 17.9, "lowest_plasma_frequency_eV": 2.08, "highest_plasma_frequency_eV": 4.28, "resistivity_times_mean_free_path_along_best_axis_1e-16_ohm_m2": 13.7, "resistivity_times_mean_free_path_along_worst_axis_1e-16_ohm_m2": 46.3}, "structure": {"cell": {"a": 3.445, "c": 12.199}, "sites": [["Zr", "2g", 0, 0, 0.351], ["Zr", "2h", "1/3", "2/3", 0.1458], ["C", "2i", "2/3", "1/3", 0.2514], ["P", "1a", 0, 0, 0], ["S", "1d", "1/3", "2/3", 0.5]], "relaxed_in": "r²SCAN", "starting_structure": "a calculated one from the Open Quantum Materials Database"}, "ground_state": {"method": "r²SCAN", "program": "dft", "energy_above_hull_meV_per_atom": 29, "magnetic_order": "none"}, "notes_on_the_results": {"notes": ["The plasma frequency is 4.28 eV in the ab plane and 2.08 along c, with a root mean square of 3.70. On their own k-mesh, these sums have 0.37 states per eV and atom at the Fermi level.", "The resistivity times λ is 13.7 × 10⁻¹⁶ Ω m² in the ab plane and 46.3 along c, with a harmonic mean of 17.9."]}, "run_times": {"this_property": ["r²SCAN single point with band energies, 2 runs (8 atoms, 576 k-points): 12 s (bands at 72 k-points) and 15 s (bands at 160 k-points) on 4 vCPUs (AMD EPYC).", "r²SCAN single point with band energies (8 atoms, 576 k-points, bands at 320 k-points): 8 s on 16 vCPUs (AMD EPYC).", "BoltzTraP2, band interpolation and Boltzmann transport, 2 runs (8 atoms, 5 bands): 3 s (72 irreducible k-points) and 4 s (160 irreducible k-points) on 4 vCPUs (AMD EPYC).", "Together these used 4.4 vCPU-minutes."]}}